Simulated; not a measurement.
{"formula": "Sr2NiAu", "space_group": "Amm2", "property": "orbital make-up of the electronic states", "method": {"name": "r²SCAN, with Löwdin's projections of the states", "program": "our DFT code", "known_error": "In our tests on 61 crystals, our DFT code and VASP agreed within 0.05 eV on a centre and 1 point on a share nine times in ten, but another choice of orbitals often changes a share by 10 to 60% of itself, and typically moves a centre by 0.1 eV, or by 0.3 for an early metal's d and 0.7 for a metal's p."}, "notes": ["Our DFT code projects the states on free atoms' orbitals, made orthogonal by Löwdin's method, and our own script averages over energy, so counts and shares are approximate.", "A shell's centre is the mean energy of the middle 80% of its filled states, over all its element's atoms, and its marks are the means around their 10% and 90% points. Its count includes its share of the bonds, so a formally empty shell has one too.", "Energies are from the Fermi level, and states are counted down to −12 eV. A shell may have gaps between its marks, so its centre is a mean and needn't be a level. Weight in a distant band can pull a mark far out, and the centre too.", "Densities of states are of both spins, and are converged to about 5%, except beside narrow peaks and in dips. Those at the Fermi level are averaged over about 0.1 eV, so beside a steep edge they take in its tail.", "The rest of the states lies in shells that aren't named, such as most elements' outer s, or in no orbital, as between the atoms. Most metals' empty p shells aren't projected on, so their neighbours' counts and shares take in part of that weight.", "The empty d shell of Sr is projected on for the shares, and not for the counts.", "The d shell of Sr is wide enough to take in part of the neighbours' states, so its weight at the Fermi level can be too high.", "These states are calculated without spin–orbit coupling, which would split Au 5d."], "values": {"filled_shells": {"Ni 3d": {"electrons_per_atom": 9.2, "centre_eV": -1.04, "lower_mark_eV": -1.6, "upper_mark_eV": -0.7}, "Au 5d": {"electrons_per_atom": 9.8, "centre_eV": -4.86, "lower_mark_eV": -5.2, "upper_mark_eV": -4.4}}, "states_at_the_fermi_level_per_eV_per_atom": 0.47, "mean_states_per_eV_per_atom_in_ranges_from_the_fermi_level": {"−1.5 to 0 eV": 1.82, "−0.3 to 0 eV": 0.52, "0 to 0.3 eV": 0.46, "0 to 1.5 eV": 0.71}, "shares_at_the_fermi_level_percent": {"Sr 4d": 38, "Ni 3d": 24, "Au 5d": 3, "the rest": 36}, "states_at_the_fermi_level_per_eV_per_atom_of_its_element": {"Sr 4d": 0.35, "Ni 3d": 0.45, "Au 5d": 0.048}}, "structure": {"cell": {"a": 4.431, "b": 4.41, "c": 11.332}, "sites": [["Sr", "2a", 0, 0, 0], ["Sr", "2b", 0.5, 0, 0.2824], ["Ni", "2a", 0, 0, 0.6959], ["Au", "2b", 0.5, 0, 0.5793]], "relaxed_in": "r²SCAN", "starting_structure": "a calculated one from the Alexandria database"}, "ground_state": {"method": "r²SCAN", "program": "our DFT code", "energy_above_hull_meV_per_atom": 86, "magnetic_order": "none"}, "notes_on_the_results": {"notes": ["Within 1.5 eV of the Fermi level the density of states, per eV and atom and averaged over about 0.1 eV, is highest (4.13) at −0.95 eV. It stays above half of that from −1.33 to −0.78 eV. Within 1.5 eV of the Fermi level it is lowest (0.41) at −0.40 eV."]}, "run_times": {"this_property": ["Our DFT code, r²SCAN single point with density of states, 2 runs (4 atoms, 648 k-points, 3,840-point k-mesh for the density of states): 27 to 43 s each on 16 vCPUs.", "Of these, the runs added for the analysis of the shells (methods run: r²SCAN) used 11 vCPU-minutes.", "Of these, the runs added for the analysis of the Fermi level (methods run: r²SCAN) used 7.2 vCPU-minutes.", "A calculation may also rest on runs that weren't added for it."]}}